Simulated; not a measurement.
{"formula": "CoTe2", "space_group": "Pnnm", "property": "magnetocrystalline anisotropy and orbital moments", "method": {"name": "r²SCAN with spin–orbit coupling, in the projected form, by second variation, summed by tetrahedra, without the spins' canting", "program": "dft", "known_error": "On 20 ferromagnetic metals in our tests, given their measured structures and orders, it had the measured easy direction for 16 and the anisotropy constant within a factor of two for 10, but another order can reverse its sign. r²SCAN has no unique form for spins that can tilt. On 60 random magnets with small cells, in the DFT code but with smearing, older PAW data and coarser k-meshes, the spin–orbit part in its multicollinear form, which we trust less, differed from the projected form's by a median of 21%, and had the other sign for 6."}, "notes": ["The anisotropy is for 0 K, and includes the dipolar energy. We haven't tested the orbital moments against measurements.", "The remaining notes are on the crystal's structure and ground state.", "r²SCAN can give a metal moments that are too large, or that the real one lacks, and can choose the wrong order."], "values": {"anisotropy_constant_MJ_per_m3": 1.18, "anisotropy_energy_meV_per_magnetic_atom": 0.5, "easy_axis": "a", "hard_axis": "c", "direction_is_clear_of_the_k_point_error": true, "spin_magnetisation_T": 0.17, "orbital_moments_μB": {"spins along a": {"Co": 0.069, "Te": 0.02}, "spins along b": {"Co": 0.07, "Te": 0.016}}}, "structure": {"cell": {"a": 5.329, "b": 6.396, "c": 3.938}, "sites": [["Co", "2a", 0, 0, 0], ["Te", "4g", 0.2197, 0.3657, 0]], "relaxed_in": "r²SCAN", "starting_structure": "a measured one from the Crystallography Open Database"}, "ground_state": {"method": "r²SCAN", "program": "dft", "energy_above_hull_meV_per_atom": 0, "magnetic_order": "ferromagnetic"}, "notes_on_the_results": {"notes": ["Spin–orbit coupling is added to the collinear state by second variation. In r²SCAN the spin moments within atomic spheres are Co 1.18, Te −0.04 μB.", "The easiest direction is a. Spins along b cost 0.50 meV per magnetic atom more, and along c, the hardest, 0.58. The barrier between the first two is K = 1.18 MJ/m³, to within about 0.06 from the k-points and how they are summed.", "In meV per magnetic atom, the energy along b less that along a is made of +0.51 from spin–orbit coupling in second variation with smearing, −0.01 from removing the smearing and +0.00 from the dipolar fields between the atoms (without a sample's shape). Half the change in each element's spin–orbit energy is Co −0.28, Te +0.80. That splits what two elements cause together equally between them, and would add up to the first part if second order were exact.", "Orbital moments are means over a site's atoms, projected on orthogonalised (Löwdin) atomic orbitals, in second variation, and positive where parallel to the atom's spin.", "The anisotropy field 2|K|/M would be 17.1 T and the hardness 7.02, but no field, magnetic hardness or energy product is given as a value where μ₀M is under 0.2 T.", "The dipolar part is summed over the spin density of the run without spin–orbit coupling. It leaves out each atom's field on itself, taking an atom to be all the points that lie nearest to it.", "In its projected form, r²SCAN sees the spin density only along the direction that is being tested, so a tilt of the spins away from that direction has no exchange field. Symmetry lets the spins cant when they lie along some of these directions. The projected form leaves out the energy of that canting, which can exceed the whole anisotropy, and reverse its sign.", "The finest k-mesh has 9,450 points. The directions' energies are summed on it by tetrahedra, which have no smearing but converge more slowly with the k-mesh. The density, the spin and orbital moments and the elements' shares have a Gaussian smearing of 0.1 eV. The PAW data and the cutoff, of 561 eV, are the defaults of the DFT code."]}, "run_times": {"this_property": ["r²SCAN single point (6 atoms, 350 k-points, spin-polarised): 23 s on 4 vCPUs (Intel Xeon).", "NumPy and SciPy, dipolar sum over the spin density: 3 s on 4 vCPUs (Intel Xeon).", "r²SCAN single point with force-theorem magnetic anisotropy, continued from the converged state, 2 runs (6 atoms, 350 k-points, spin-polarised): 3.0 min (2,800-point k-mesh for the non-self-consistent bands) and 6.4 min (9,450-point k-mesh for the non-self-consistent bands) on 4 vCPUs (Intel Xeon).", "Together these used 39 vCPU-minutes."]}}